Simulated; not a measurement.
{"formula": "Ba2CuZn2P3", "space_group": "P6_3/mmc", "property": "lattice thermal conductivity", "of": {"temperature_K": 600}, "method": {"name": "the phonons' Boltzmann equation with three-phonon, four-phonon and isotope scattering, and wave-like tunnelling between branches, on forces from r²SCAN", "program": "The DFT code, phono3py 4.13 and FourPhonon 1.3, with our own scripts for the force constants", "known_error": "In our tests near 300 K, some in PBEsol, crystals that were too anharmonic for this method or had imaginary modes came out at 0.3 to 4 times the measured value."}, "notes": ["The crystal is taken as perfectly ordered, and any mixing of its elements on one kind of site, as in a solid solution, would usually lower the conductivity, and greatly if their masses differ widely.", "An element's sites are numbered in the order in which the structure lists them.", "Wavevectors q are in the reciprocal axes of the conventional cell."], "caution": "Some of these results are doubtful; see the notes after them.", "values": {"conductivity_W_per_m_K": null}, "structure": {"cell": {"a": 4.163, "c": 24.064}, "sites": [["Ba", "4e", 0, 0, 0.1541], ["Cu", "2c", "1/3", "2/3", 0.25], ["Zn", "4f", "1/3", "2/3", 0.5383], ["P", "2d", "1/3", "2/3", 0.75], ["P", "4f", "1/3", "2/3", 0.0654]], "relaxed_in": "r²SCAN", "starting_structure": "a calculated one, made by putting other elements into a structure from the Materials Project or the Crystallography Open Database and relaxing it with the learned potential PET-OMat"}, "ground_state": {"method": "r²SCAN", "program": "dft", "energy_above_hull_meV_per_atom": 27, "magnetic_order": "none"}, "notes_on_the_results": {"notes": ["The conductivity isn't settled, since in displacements as large as thermal motion's at 600 K the cubic forces are 34.2% of the harmonic ones, and we trust force constants of the lattice at rest only up to 30%. Its phonons' widths are on average 5.3% of their frequencies. The fitted force constants give no imaginary phonon.", "The solution itself came to 1.92 W/(m K), as a mean over directions. That and the figures below may be far off, and count as no values. In our tests, crystals that were too anharmonic mostly came out at 0.4 to 0.9 times their measured conductivities, but CuI at 4 times. The force constants were fitted to the forces in 54 randomly displaced supercells, without the long-range forces of Born charges, for which the crystal's gap in r²SCAN is too narrow.", "By direction, the solution came to 2.05 W/(m K) in the plane of a and b, and 1.66 along c.", "The heat capacity is 1.81 MJ/(m³ K). In displacements as large as classical thermal motion's, the cubic forces are 34% of the harmonic ones. The strongest bonds set that figure, which says little of a loosely held atom. Over all the modes, most of which carry little heat, the phonons' widths are on average 5.3% of their frequencies. Four-phonon collisions make 13% of the scattering of those that carry the heat.", "Half of the heat is carried by phonons below 54 cm⁻¹, and nine tenths below 102, in a spectrum that reaches 301. Half is carried by free paths of over 18 nm, in modes that hold 1.1% of the heat capacity. Half is carried by phonons that are faster than 2.3 km/s, and half by those that live longer than 6.2 ps. These medians follow whichever modes still carry the heat, so more scattering can raise them.", "By frequency, in steps of 20 cm⁻¹ from zero, the shares of the heat are 5, 33, 18, 19, 14, 5 and 2%, with 3% above 140. By branch, counted from the lowest at each wavevector, the first 6 carry 14, 12, 14, 6, 10 and 5%, and the other 42 together 39%.", "These are the 8 modes with the largest shares of the heat on this mesh of 507 wavevectors, each with its number of equivalent wavevectors, its frequency, speed and lifetime, and their joint share: branch 5 at q = (1/13, 0, 1/3), ×12, 40 cm⁻¹, 4.5 km/s, 13 ps, 6.6%; branch 3 at q = (1/13, 0, 0), ×6, 34 cm⁻¹, 4.5 km/s, 14 ps, 4.6%; branch 3 at q = (0, 0, 1/3), ×2, 23 cm⁻¹, 4.8 km/s, 51 ps, 4.2%; branch 1 at q = (1/13, 0, 1/3), ×12, 23 cm⁻¹, 2.6 km/s, 19 ps, 3.3%; branch 2 at q = (1/13, 0, 1/3), ×12, 24 cm⁻¹, 2.7 km/s, 15 ps, 2.7%; branch 1 at q = (1/13, 0, 0), ×6, 19 cm⁻¹, 2.6 km/s, 23 ps, 2.6%; branch 2 at q = (1/13, 0, 0), ×6, 20 cm⁻¹, 2.7 km/s, 19 ps, 2.2%; branch 8 at q = (1/13, 0, 1/3), ×12, 54 cm⁻¹, 3.4 km/s, 9.1 ps, 1.8%. The modes nearest Γ also stand for the longer waves that the mesh misses, so their shares, and those of the lowest frequencies, depend on the mesh.", "It would be 16% higher without four-phonon scattering, 1% higher with one isotope of each element, and 1% lower by relaxation times, which treat every collision as resisting the flow. Tunnelling between modes gives 9% of it, or 0.17 W/(m K), which is left out of the shares of the heat above. Our own correction for the longest sound waves, which phono3py's mesh samples poorly, gives 10% of the conductivity. In grains of 100 nm, whose walls scatter every phonon, it is 1.53 W/(m K), or 80% as much. That includes 0.17 W/(m K) of tunnelling, which was calculated again with the walls' scattering added to the modes' widths. Of the heat in those grains, tunnelling aside, half is carried below 61 cm⁻¹ and nine tenths below 107, and the lowest three branches carry 34%. With tunnelling, the conductivity within such a grain is 1.69 W/(m K) along a, 1.69 along b and 1.22 along c. Tunnelling isn't calculated again for the mean values without four-phonon scattering and with one isotope of each element, but is held at 0.17 W/(m K).", "By the fitted force constants, the lowest optical mode at Γ is 32 cm⁻¹, moving the atoms mostly perpendicular to c, with 57% of its kinetic energy on Ba, 16% on Cu, 15% on P and 12% on Zn; and the lowest mode of the waves that double the cell, at A, is 18 cm⁻¹, moving the atoms mostly perpendicular to c, with 50% of its kinetic energy on Ba, 23% on Zn, 16% on P (11% on P2) and 12% on Cu. Under 40 cm⁻¹ the fit can be off by tens of cm⁻¹, and can hide a weak instability. A mode can be low because its atoms are heavy, so these shares needn't show which atom is held most loosely.", "At 600 K its phonons are strongly damped. Heat then also shifts their frequencies, which is left out, and can change the value by a third or more.", "A separate calculation of its harmonic spectrum, by frozen waves, found no imaginary mode at its own wavevectors.", "The remaining notes are on the crystal's structure and ground state.", "In r²SCAN, a gap as narrow as this crystal's is often half the real one, or less."]}, "run_times": {"this_property": ["Drawing of randomly displaced supercells: 1 s on 4 vCPUs (AMD EPYC).", "r²SCAN single point, 58 runs: from 16 s (48 atoms, 16 k-points) to 2.2 min (80 atoms, 36 k-points) on 16 vCPUs (AMD EPYC), summing to 33 min.", "phono3py and FourPhonon, phonon Boltzmann transport with three-phonon scattering and randomly sampled four-phonon processes, after a fit of force constants to given forces (16 atoms, 507 three-phonon q-points): 4.1 min on 16 vCPUs (AMD EPYC).", "Together these used 10 vCPU-hours."]}}